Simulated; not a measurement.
{"formula": "Cr9CoB6", "space_group": "I4/m", "property": "electric field gradients and quadrupole couplings", "method": {"name": "r²SCAN", "program": "dft", "known_error": "In our tests on 74 crystals, none a known magnet or with a U, 83 quadrupole couplings lay typically 10% from the measured ones, but small ones can be far off, and in four salts with nearly degenerate d orbitals Fe's Mössbauer splittings were mostly 1.6 to 3 times too large."}, "notes": ["The gradients are for atoms at rest. Vzz is the tensor's principal value of largest size. A coupling is the size of eQVzz/h, for the isotope's tabulated quadrupole moment Q (Stone, IAEA, INDC(NDS)-0833, 2021). A site's number counts its element's sites in the structure's order.", "The gradients are those of the magnetic state, whose order, uneven filling of the orbitals or slight distortion can give a site a gradient or an asymmetry that the structure's symmetry forbids. Where it makes a site's atoms differ, the largest is given. An NQR line leaves out the hyperfine field of that order, which would split it.", "The remaining notes are on the crystal's structure and ground state.", "r²SCAN puts the magnetic metals Cr, Fe and Co too low in energy beside many of their compounds, so one that has been made can seem unstable, most of all where that element is among its competing phases.", "r²SCAN can give a metal moments that are too large, or that the real one lacks, and can choose the wrong order."], "caution": "Some of these results are doubtful; see the notes after them.", "values": {"sites": {"Cr1": {"Vzz_1e21_V_per_m2": 5.19, "asymmetry": 0.0, "isotope": "53Cr", "quadrupole_coupling_size_MHz": 18.8, "highest_NQR_line_MHz": 9.41}, "Cr2": {"Vzz_1e21_V_per_m2": -2.02, "asymmetry": 0.42, "isotope": "53Cr", "quadrupole_coupling_size_MHz": 7.32, "highest_NQR_line_MHz": 3.77}, "Co": {"Vzz_1e21_V_per_m2": 4.62, "asymmetry": 0.0, "isotope": "59Co", "quadrupole_coupling_size_MHz": 46.9, "highest_NQR_line_MHz": 10.1}, "B1": {"Vzz_1e21_V_per_m2": 0.56, "asymmetry": 0.0, "Vzz_axis": "along c (towards a neighbouring Cr)", "isotope": "11B", "quadrupole_coupling_size_MHz": 0.55, "highest_NQR_line_MHz": 0.275}, "B2": {"Vzz_1e21_V_per_m2": 0.26, "asymmetry": 0.04, "Vzz_axis": "at right angles to c", "isotope": "11B", "quadrupole_coupling_size_MHz": 0.257, "highest_NQR_line_MHz": 0.129}}}, "structure": {"cell": {"a": 5.395, "c": 10.052}, "sites": [["Cr", "2a", 0, 0, 0], ["Cr", "16i", 0.1708, 0.3254, 0.1469], ["Co", "2b", 0, 0, 0.5], ["B", "4e", 0, 0, 0.2471], ["B", "8h", 0.1205, 0.6151, 0]], "relaxed_in": "r²SCAN", "starting_structure": "a calculated one, made by putting other elements into a structure from the Materials Project or the Crystallography Open Database and relaxing it with the learned potential PET-OMat"}, "ground_state": {"method": "r²SCAN", "program": "dft", "energy_above_hull_meV_per_atom": 44, "magnetic_order": "antiferromagnetic"}, "notes_on_the_results": {"notes": ["By Löwdin's projections, B1's p orbital along the axis of Vzz holds 0.88 electrons, and the two across it 0.94 each on average; B2's p orbital along the axis of Vzz holds 0.87 electrons, and the two across it 0.94 each on average. These counts move charge from anions to cations, so they compare only between sites with like neighbours, and to about 0.03 electron. In our tests an imbalance of under 0.2 electron followed the gradient poorly.", "At Cr1, Cr2 and Co, a coarser mesh of k-points may change the gradient by up to a quarter, or by 0.04 × 10²¹ V/m² where it is small."]}, "run_times": {"this_property": ["r²SCAN single point with electric field gradients, 2 runs (32 atoms, spin-polarised): 74 s (192 k-points) and 2.2 min (392 k-points) on 16 vCPUs (AMD EPYC).", "r²SCAN single point (32 atoms, 300 k-points, spin-polarised): 2.4 min on 16 vCPUs (AMD EPYC).", "Together these used 93 vCPU-minutes."]}}